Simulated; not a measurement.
{"formula": "GaAs", "crystal": "GaAs", "space_group": "F-43m", "property": "how much a point defect lowers the lattice thermal conductivity", "of": {"defect": "Be on Ga's site", "site": "4a (0, 0, 0)", "charge": -1, "unpaired_electrons": 0, "guest's_distance_from_that_site_in_r²SCAN_Å": 0.01, "masses_amu": {"Be": 9.0, "Ga": 69.7}, "1e20_per_cm3_as_percent_of_the_atoms": 0.23}, "series": ["Defects on Ga's site in GaAs, at a charge of −1, as scatterers of heat", "Be on Ga's site in GaAs, at each charge, as a scatterer of heat", "Be on Ga's site in different crystals, at a charge of −1, as a scatterer of heat"], "method": {"programs": "VASP 6.6.1 for the forces, phono3py 4.13 for three-phonon scattering and the Boltzmann equation, FourPhonon 1.3 for four-phonon scattering, and our own scripts for the sum over the three lowest branches, isotope scattering (by Tamura's formula), relaxations, force constants and T-matrix", "steps": ["The defect's spin and starting structure were taken from a separate search of ours in VASP, among several structures. By that search's energies in r²SCAN, set against HSE06's band edges, this is its stable charge for Fermi levels from 0.03 to 1.36 eV above the valence-band top, in a gap of 1.36 eV.", "It was relaxed in r²SCAN in supercells of 64 and 216 sites, and from r²SCAN's structure in HSE06 and in PBEsol in 64, each at that method's own lattice constants, in a uniform background charge. Since one k-point can distort a defect in the small supercell, r²SCAN relaxed it there with 4 symmetric ones, and the force that one alone then leaves was taken out of the other two methods' relaxations. Its distances and stretching constants are given for the large supercell in r²SCAN, and for the small one in the other two.", "In each of those, force constants were calculated for the guest and its first neighbours, and for any far-moved or spin-bearing atoms and their neighbours, by moves of ±0.02 Å, with symmetry used for equivalent atoms. In r²SCAN's small supercell that was done for the nearest 17 atoms, out to about the second neighbours, and every method takes the outer ones' part from there. HSE06 and PBEsol take the change from the small supercell to the large one from r²SCAN. Further out, to about 11 Å, the change in the force constants comes from the defect's strain and the pure crystal's third-order constants.", "Each phonon's rate of scattering is the T-matrix's, which holds to all orders for one defect in an endless crystal (after Mingo and others, 2010). It's averaged over the defect's orientations, multiplied by the concentration, and added to the phonon's other rates. A rate that is given for a frequency is a weighted mean over the phonons within about 12% of it, each scaled to it as the fourth power (or within about 20% and as the square, for the pure crystal's). So near a sharp resonance it can be far from the rate at that very frequency. Mass and bonds interfere, so their separate parts don't add up to the whole. A resonance here is a frequency at which one scattering channel's phase shift rises through an odd multiple of π/2, where that channel scatters as strongly as it can. It may be sharp or very broad, and is counted only if the shift goes on by at least 0.1π before it falls back. The shifts are found with the crystal's spectrum smoothed over about 0.2% of its highest frequency, so a resonance that needs a sharper feature of that spectrum, such as a flat band's edge, isn't counted. In 200 tests on coarser grids of frequencies and wavevectors, 96% gave the same result within 3%. In the others the lowest resonance moved by up to 60%, or was found on only one grid.", "The pure crystal was relaxed in each method, at 0 K and with no thermal expansion. HSE06's was relaxed in r²SCAN with the hybrid's change in the forces and stress added, as found in a supercell of 64 atoms.", "Its harmonic force constants come from moving each atom by ±0.02 Å, in r²SCAN in a supercell of 216 atoms. HSE06's and PBEsol's are those, plus the method's own difference from r²SCAN in 64 atoms. Each supercell has one k-point, away from Γ, and a cutoff of 420 eV. The host's Ga has its d shell in the PAW core. The dipoles' long-range part has VASP's Born charges in PBEsol, and the electronic permittivity in r²SCAN from our DFT code. It's multiplied by 1.01 in HSE06 and 0.88 in PBEsol, as fitted to their distant force constants.", "Its third- and fourth-order constants were fitted to the forces in small, randomly shaken supercells, in r²SCAN and in PBEsol. HSE06 has no fit of its own. It takes r²SCAN's, with the third order multiplied by 1.03, the ratio of the two methods' cubic forces in one shaken supercell.", "The conductivity is the lattice's alone, with three-phonon, four-phonon and natural isotope scattering, and is a mean over directions unless one is named. Relaxation times were summed over a mesh of 29,791 wavevectors, except in the three lowest branches, which our own script summed over 6,000 distinct ones that crowd towards Γ. There the three- and four-phonon rates are interpolated, with the three-phonon ones near Γ calculated on meshes two and four times as fine. For longer waves than were calculated, both are taken to fall as the square of the frequency. What the full solution of the Boltzmann equation adds to the relaxation times' result was taken from a mesh of 9,261 wavevectors, and the tunnelling between branches was added."], "known_error": "This method missed our pass mark against measurements at 300 K. For 11 impurities that give few free carriers, r²SCAN's added thermal resistivity is typically off by a factor of 1.6, either way, where the mark was 1.5. The worst three are off by 2.5 to 3, and the conductivity itself typically by 22%. Of 21 pairs of their samples that differ clearly, 15 are in the right order. A twelfth impurity gave no result. It's much worse for dopants that give free carriers. For five in Si, 3C-SiC and GaN, the measured added resistivity is typically four times r²SCAN's, and can be far more, probably because the carriers' own scattering is left out. So these values aren't those of a crystal with that many free carriers. The change in the force constants is cut off beyond the nearest atoms, in every method alike. Against r²SCAN's own forces for a frozen sound wave, on ten dopants, that put the bonds' part of the scattering off by about 10% in the middle of the acoustic band, and by a typical factor of 1.5 (2.7 at worst) at the lowest frequencies tested, either way. Against published calculations of 12 defects, r²SCAN's added resistivity is within 40% for nine. For three shallow dopants it's about two to four times smaller than theirs, which we haven't explained."}, "results": {"r²SCAN": {"mean_conductivity_at_300_K_without_free_carriers_W_per_m_K": {"pure": 43.2, "1e17 per cm³": 43.1, "1e18 per cm³": 43.0, "1e19 per cm³": 41.6, "1e20 per cm³": 33.8, "1e21 per cm³": 18.3}, "defects_per_cm3_that_lower_it_by": {"a tenth": 3.3e+19, "half": 6.1e+20}, "with_1e20_defects_per_cm3": {"fall_at_300_K_percent": 22, "added_thermal_resistivity_at_300_K_m_K_per_kW": 6.5, "conductivity_at_300_K_with_part_of_the_scattering_W_per_m_K": {"the change of mass alone": 35.6, "the change of the bonds alone": 39.6}, "other_conductivities_W_per_m_K": {"at 200 K": {"pure": 70.5, "with_defects": 50.3}, "at 400 K": {"pure": 30.7, "with_defects": 25.4}, "at 600 K": {"pure": 19.0, "with_defects": 16.8}, "with boundaries that limit free paths to 20 nm, at 300 K": {"pure": 7.19, "with_defects": 6.08}, "with boundaries that limit free paths to 100 nm, at 300 K": {"pure": 16.6, "with_defects": 12.7}, "with boundaries that limit free paths to 1000 nm, at 300 K": {"pure": 31.2, "with_defects": 23.4}}, "below_which_half_of_the_heat_is_carried_by_relaxation_times_at_300_K": {"frequency_THz": {"pure": 1.8}, "free_path_nm": {"pure": 190}}, "mean_scattering_rates_of_phonons_at_300_K_per_ns": {"0.5 THz": {"by_the_defects": 0.0097, "by_their_mass_alone": 0.0081, "by_their_bonds_alone": 0.0017, "in_the_pure_crystal": 2.2}, "1 THz": {"by_the_defects": 0.18, "by_their_mass_alone": 0.14, "by_their_bonds_alone": 0.038, "in_the_pure_crystal": 4.8}, "1.5 THz": {"by_the_defects": 1.2, "by_their_mass_alone": 0.86, "by_their_bonds_alone": 0.29, "in_the_pure_crystal": 9.0}, "2 THz": {"by_the_defects": 7.7, "by_their_mass_alone": 4.7, "by_their_bonds_alone": 2.6, "in_the_pure_crystal": 30}, "3 THz": {"by_the_defects": 57, "by_their_mass_alone": 38, "by_their_bonds_alone": 11, "in_the_pure_crystal": 49}, "4 THz": {"by_the_defects": 36, "by_their_mass_alone": 12, "by_their_bonds_alone": 3.6, "in_the_pure_crystal": 85}}}, "lowest_resonance": {"frequency_THz": 3.6}, "the_guest's_neighbours": [{"to": "4 As", "distance_Å": 2.29, "stretching_constant_eV_per_Å2": 3.8}], "Ga's_neighbours_in_the_pure_crystal": [{"to": "4 As", "distance_Å": 2.46, "stretching_constant_eV_per_Å2": 5.9}], "principal_stiffnesses_against_moving_that_atom_alone_eV_per_Å2": {"Be": [6.9, 6.9, 6.9], "Ga in the pure crystal": [9.6, 9.6, 9.6]}}, "HSE06": {"mean_conductivity_at_300_K_without_free_carriers_W_per_m_K": {"pure": 46.9, "1e17 per cm³": 46.9, "1e18 per cm³": 46.7, "1e19 per cm³": 45.2, "1e20 per cm³": 36.5, "1e21 per cm³": 19.7}, "defects_per_cm3_that_lower_it_by": {"a tenth": 3.2e+19, "half": 5.9e+20}, "with_1e20_defects_per_cm3": {"fall_at_300_K_percent": 22, "added_thermal_resistivity_at_300_K_m_K_per_kW": 6.1, "conductivity_at_300_K_with_part_of_the_scattering_W_per_m_K": {"the change of mass alone": 38.5, "the change of the bonds alone": 42.9}, "other_conductivities_W_per_m_K": {"at 200 K": {"pure": 76.5, "with_defects": 54.4}, "at 400 K": {"pure": 33.4, "with_defects": 27.5}, "at 600 K": {"pure": 20.8, "with_defects": 18.2}, "with boundaries that limit free paths to 20 nm, at 300 K": {"pure": 7.42, "with_defects": 6.26}, "with boundaries that limit free paths to 100 nm, at 300 K": {"pure": 17.3, "with_defects": 13.2}, "with boundaries that limit free paths to 1000 nm, at 300 K": {"pure": 33.3, "with_defects": 24.8}}, "below_which_half_of_the_heat_is_carried_by_relaxation_times_at_300_K": {"frequency_THz": {"pure": 1.8}, "free_path_nm": {"pure": 220}}, "mean_scattering_rates_of_phonons_at_300_K_per_ns": {"0.5 THz": {"by_the_defects": 0.009, "by_their_mass_alone": 0.0077, "by_their_bonds_alone": 0.0013, "in_the_pure_crystal": 1.9}, "1 THz": {"by_the_defects": 0.16, "by_their_mass_alone": 0.13, "by_their_bonds_alone": 0.03, "in_the_pure_crystal": 4.4}, "1.5 THz": {"by_the_defects": 1.1, "by_their_mass_alone": 0.8, "by_their_bonds_alone": 0.24, "in_the_pure_crystal": 7.9}, "2 THz": {"by_the_defects": 6.8, "by_their_mass_alone": 4.3, "by_their_bonds_alone": 2.2, "in_the_pure_crystal": 27}, "3 THz": {"by_the_defects": 56, "by_their_mass_alone": 37, "by_their_bonds_alone": 12, "in_the_pure_crystal": 50}, "4 THz": {"by_the_defects": 49, "by_their_mass_alone": 17, "by_their_bonds_alone": 4.0, "in_the_pure_crystal": 70}}}, "lowest_resonance": {"frequency_THz": 3.6}, "the_guest's_neighbours": [{"to": "4 As", "distance_Å": 2.29, "stretching_constant_eV_per_Å2": 3.9}], "Ga's_neighbours_in_the_pure_crystal": [{"to": "4 As", "distance_Å": 2.45, "stretching_constant_eV_per_Å2": 6.1}], "principal_stiffnesses_against_moving_that_atom_alone_eV_per_Å2": {"Be": [7.2, 7.2, 7.2], "Ga in the pure crystal": [10.0, 10.0, 10.0]}}, "PBEsol": {"mean_conductivity_at_300_K_without_free_carriers_W_per_m_K": {"pure": 36.9, "1e17 per cm³": 36.9, "1e18 per cm³": 36.8, "1e19 per cm³": 35.9, "1e20 per cm³": 30.1, "1e21 per cm³": 16.7}, "defects_per_cm3_that_lower_it_by": {"a tenth": 4.4e+19, "half": 7.4e+20}, "with_1e20_defects_per_cm3": {"fall_at_300_K_percent": 19, "added_thermal_resistivity_at_300_K_m_K_per_kW": 6.2, "conductivity_at_300_K_with_part_of_the_scattering_W_per_m_K": {"the change of mass alone": 31.8, "the change of the bonds alone": 34.1}, "other_conductivities_W_per_m_K": {"at 200 K": {"pure": 61.0, "with_defects": 45.5}, "at 400 K": {"pure": 26.2, "with_defects": 22.4}, "at 600 K": {"pure": 16.1, "with_defects": 14.6}, "with boundaries that limit free paths to 20 nm, at 300 K": {"pure": 6.14, "with_defects": 5.31}, "with boundaries that limit free paths to 100 nm, at 300 K": {"pure": 13.6, "with_defects": 10.9}, "with boundaries that limit free paths to 1000 nm, at 300 K": {"pure": 25.8, "with_defects": 20.3}}, "below_which_half_of_the_heat_is_carried_by_relaxation_times_at_300_K": {"frequency_THz": {"pure": 1.6}, "free_path_nm": {"pure": 250}}, "mean_scattering_rates_of_phonons_at_300_K_per_ns": {"0.5 THz": {"by_the_defects": 0.013, "by_their_mass_alone": 0.01, "by_their_bonds_alone": 0.0027, "in_the_pure_crystal": 1.9}, "1 THz": {"by_the_defects": 0.25, "by_their_mass_alone": 0.18, "by_their_bonds_alone": 0.064, "in_the_pure_crystal": 5.0}, "1.5 THz": {"by_the_defects": 2.0, "by_their_mass_alone": 1.2, "by_their_bonds_alone": 0.65, "in_the_pure_crystal": 11}, "2 THz": {"by_the_defects": 12, "by_their_mass_alone": 6.7, "by_their_bonds_alone": 6.4, "in_the_pure_crystal": 44}, "3 THz": {"by_the_defects": 54, "by_their_mass_alone": 39, "by_their_bonds_alone": 14, "in_the_pure_crystal": 70}, "4 THz": {"by_the_defects": 21, "by_their_mass_alone": 9.2, "by_their_bonds_alone": 4.4, "in_the_pure_crystal": 130}}}, "lowest_resonance": {"frequency_THz": 3.3}, "the_guest's_neighbours": [{"to": "4 As", "distance_Å": 2.28, "stretching_constant_eV_per_Å2": 4.0}], "Ga's_neighbours_in_the_pure_crystal": [{"to": "4 As", "distance_Å": 2.46, "stretching_constant_eV_per_Å2": 5.9}], "principal_stiffnesses_against_moving_that_atom_alone_eV_per_Å2": {"Be": [7.1, 7.1, 7.1], "Ga in the pure crystal": [9.3, 9.3, 9.3]}}}, "agreement": "At 300 K, 1e20 of these defects per cm³ lower the mean conductivity by 22% in r²SCAN, 22% in HSE06 and 19% in PBEsol. So the methods agree closely on the added resistivity, whose largest value is 1.06 times the smallest. Beside that of the Ga that it replaces, the guest's mean stiffness is 29% lower in r²SCAN, 28% lower in HSE06 and 24% lower in PBEsol. In every method the change of mass alone scatters more than that of the bonds. The lowest resonance is at 3.6 THz in r²SCAN, 3.6 THz in HSE06 and 3.3 THz in PBEsol.", "structure": {"host": {"cell_in_Å": {"r²SCAN": {"a": 5.672}, "HSE06": {"a": 5.667}, "PBEsol": {"a": 5.683}}, "sites_in_r²SCAN": [["Ga", "4a", 0.0, 0.0, 0.0], ["As", "4c", 0.25, 0.25, 0.25]], "starting_structure": "a measured one from the Crystallography Open Database"}, "the_guest's_place_in_r²SCAN_as_fractions_of_the_cell": [0.001, 0.001, 0.999], "nearby_atoms_in_r²SCAN_in_Å_from_the_guest_with_x_along_a_and_y_in_the_plane_of_a_and_b": [["Be", 0.0, 0.0, 0.0], ["As", 1.32, 1.32, 1.33], ["As", -1.33, 1.32, -1.32], ["As", 1.32, -1.33, -1.32], ["As", -1.33, -1.33, 1.33], ["Ga", 2.79, 2.79, 0.03], ["Ga", -0.03, 2.79, -2.79], ["Ga", 2.79, -0.03, -2.79], ["Ga", -2.79, -2.79, 0.03], ["Ga", -2.8, 0.02, -2.79], ["Ga", 2.79, 0.02, 2.8], ["Ga", -0.03, -2.79, 2.79], ["Ga", 2.79, -2.8, -0.02], ["Ga", 0.02, -2.8, -2.79], ["Ga", -2.8, 2.79, -0.02], ["Ga", -2.79, -0.03, 2.79], ["Ga", 0.02, 2.79, 2.8]]}, "notes": {"on all the methods": ["These values are for this defect alone, spread at random, with no clusters or precipitates. The higher concentrations may be far more than the crystal can dissolve.", "A charged defect comes with free carriers or with other defects that balance its charge, and their own scattering is left out, as is any heat that carriers conduct. For a shallow dopant, the free carriers can scatter more than the dopant does.", "The charge's pull on the ions is included only within the supercell. In 16 tests in r²SCAN, carrying it on to 11 Å by Coulomb's law typically raised the added resistivity by about 10% (from −4 to +21%), so it's probably a little low here, unless other charges screen that pull. The rates at the lowest frequencies typically rose by half, and at most nearly threefold, while some others fell. In 56 more tests it moved the lowest resonance by over 10% in about a tenth, and at most by a factor of two.", "Spin–orbit coupling is left out.", "In r²SCAN, the added resistivity at 1e20 per cm³ changes by 0.9% without the finest mesh of wavevectors, by relaxation times, and by 7% if the second neighbours' own force constants come from the strain alone.", "The pure crystal's own force constants and scattering rates were calculated once beforehand, in 113 core-hours, which the runs below leave out.", "VASP prints its BRMIX warning once in a charged cell's first, rough run, since that starts from neutral atoms' density. That one is harmless."]}, "run_times": ["r²SCAN relaxation in VASP, 2 runs (64 to 216 atoms): 387 to 536 s each on 32 vCPUs (AMD EPYC).", "r²SCAN relaxation in VASP (64 atoms): 52 s on 16 vCPUs (Intel Xeon).", "r²SCAN force constants in VASP (64 atoms): 862 s on 16 vCPUs (AMD EPYC).", "the change in the force constants, and the supercell's stability, 4 runs: 2 s each on 4 vCPUs (AMD EPYC, Intel Xeon).", "r²SCAN force constants in VASP, 2 runs (216 atoms): 1,011 to 1,086 s each on 32 vCPUs (AMD EPYC, Intel Xeon).", "the T-matrix, and the Boltzmann equation in phono3py, 3 runs: 305 to 487 s each on 16 vCPUs (AMD EPYC, Intel Xeon).", "the scattering's phase shifts, for any resonances, 3 runs: 62 to 97 s each on 16 vCPUs (AMD EPYC).", "HSE06 relaxation in VASP (64 atoms): 345 s on 16 vCPUs (AMD EPYC).", "HSE06 force constants in VASP (64 atoms): 1,126 s on 16 vCPUs (AMD EPYC).", "PBEsol relaxation in VASP (64 atoms): 58 s on 16 vCPUs (Intel Xeon).", "PBEsol force constants in VASP (64 atoms): 162 s on 16 vCPUs (AMD EPYC)."]}